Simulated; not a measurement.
{"formula": "HgCr2O7", "space_group": "P3_2", "property": "spin–orbit splittings at the band edges", "method": {"name": "r²SCAN with spin–orbit coupling", "program": "dft", "known_error": "In our tests on 11 semiconductors with no atom heavier than tellurium, r²SCAN's split-off energies were typically 5% under the measured ones (in Carrier and Wei, arXiv:cond-mat/0403409), while its gaps are usually too narrow, and its spin splittings have had only one test against measurement (Sakano et al., arXiv:1205.3005)."}, "notes": ["The bands, and so the gap, were made self-consistent with spin–orbit coupling, with no atom moved.", "The remaining notes are on the crystal's structure and ground state.", "The gap in r²SCAN+rVV10 is typically 20 to 30% too narrow, by our tests."], "values": {"r²SCAN_gap_without_the_coupling_eV": 2.15, "r²SCAN_gap_with_the_coupling_eV": 2.11, "valence_top_at": "Γ", "conduction_bottom_at": "H", "valence_spin_splitting_meV": 0, "valence_spin_splitting_coefficient_α_eV_Å": 0.06, "conduction_spin_splitting_meV": 4}, "structure": {"cell": {"a": 7.074, "c": 9.483}, "sites": [["Hg", "3a", 0.0299, 0.2453, 0], ["Cr", "3a", 0.0782, 0.4314, 0.6664], ["Cr", "3a", 0.4032, 0.0892, 0.6721], ["O", "3a", 0.0314, 0.3116, 0.4996], ["O", "3a", 0.0315, 0.2363, 0.7856], ["O", "3a", 0.034, 0.244, 0.2145], ["O", "3a", 0.2988, 0.6758, 0.009], ["O", "3a", 0.4541, 0.3885, 0.9777], ["O", "3a", 0.4655, 0.3935, 0.3605], ["O", "3a", 0.4809, 0.341, 0.676]], "relaxed_in": "r²SCAN+rVV10", "starting_structure": "a calculated one from the Materials Project"}, "ground_state": {"method": "r²SCAN+rVV10", "program": "dft", "energy_above_hull_meV_per_atom": 13, "magnetic_order": "none"}, "notes_on_the_results": {"notes": ["Without the coupling, neither edge is a threefold level that lies clear of the other bands, so no split-off energy is given.", "Spins at the valence edge: the band's two branches lie within 1 meV of each other. Near Γ they part by 2αk, with a linear coefficient α of 0.06 eV Å across [0 0 1] and next to nothing along it. The spins mix Rashba's pattern with a radial one. Their component along any one axis makes up at most 50% of their squared length, with each direction of k weighted by its splitting squared. Rashba's pattern makes up 45% of the spins' squared length, with the same weights.", "Spins at the conduction edge: the band's two branches lie 4.3 meV apart. The edge is a valley away from the k-points at which time reversal makes them meet, so it has no linear coefficient."]}, "run_times": {"this_property": ["r²SCAN single point (30 atoms, 24 k-points): 15 s on 4 vCPUs (AMD EPYC).", "r²SCAN single point (30 atoms, 108 k-points): 14 s on 16 vCPUs (AMD EPYC).", "r²SCAN single point with band energies, 3 runs (30 atoms, 24 k-points): from 13 s (bands at 19 k-points) to 18 s (bands at 49 k-points) on 16 vCPUs (AMD EPYC), summing to 48 s.", "r²SCAN+SOC single point with band energies (30 atoms, 24 k-points, with a search for the band edges over many further k-points): 82 s on 16 vCPUs (AMD EPYC).", "Together these used 39 vCPU-minutes."]}}